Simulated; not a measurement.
{"formula": "K8As2Se", "space_group": "Immm", "property": "effective masses", "method": {"name": "r²SCAN+rVV10 without spin–orbit coupling or phonons, as the bare bands' conductivity masses, averaged over each edge's carriers at 300 K", "program": "The DFT code and BoltzTraP2 26.3.1", "known_error": "We have no test on bands as narrow as its holes', whose masses depend strongly on the functional, and whose real carriers often hop as small polarons, while in our tests the electrons' masses of 12 semiconductors were 8% off HSE06's."}, "notes": ["A carrier's mass is the harmonic mean over directions.", "The distance to the next band is the least at one k-point, among the states within 0.1 eV of the edge.", "Coordinates of k are in the reciprocal axes of the conventional cell."], "caution": "The crystal's structure or ground state is in some doubt; see the notes after the results.", "values": {"electron_mass_mₑ": 0.22, "electron_masses_by_direction_mₑ": {"along a": 0.21, "along c": 0.22, "along b": 0.23}, "electron_density_of_states_mass_mₑ": 0.21, "effective_density_of_conduction_states_at_300_K_per_cm3": 2.4e+18, "conduction_bottom_at": "Γ", "distance_to_the_next_conduction_band_eV": 1.16, "hole_mass_mₑ": 4.4, "hole_masses_by_direction_mₑ": {"along a": 2.9, "along c": 5.3, "along b": 6.6}, "hole_density_of_states_mass_mₑ": 7.5, "effective_density_of_valence_states_at_300_K_per_cm3": 5.1e+20, "valence_top_at": "near k = (0.32, 0.01, 1)", "distance_to_the_next_valence_band_eV": 0.0}, "structure": {"cell": {"a": 5.573, "b": 7.868, "c": 16.837}, "sites": [["K", "4g", 0, 0.2762, 0], ["K", "4i", 0, 0, 0.1856], ["K", "8l", 0, 0.236, 0.3493], ["As", "4j", 0.5, 0, 0.321], ["Se", "2b", 0, 0.5, 0.5]], "relaxed_in": "r²SCAN+rVV10", "starting_structure": "a calculated one from the Alexandria database"}, "ground_state": {"method": "r²SCAN+rVV10", "program": "dft", "energy_above_hull_meV_per_atom": 14, "magnetic_order": "none"}, "notes_on_the_results": {"notes": ["The remaining notes are on the crystal's structure and ground state.", "At its size, the gap in r²SCAN+rVV10 is typically 20 to 40% too narrow, by our tests, and can be under half the real one."]}, "run_times": {"this_property": ["r²SCAN+rVV10 single point with band energies, 6 runs (11 atoms, 64 k-points): from 9 s (bands at 31 k-points) to 22 s (bands at 320 k-points) on 16 vCPUs (AMD EPYC), summing to 92 s.", "r²SCAN+rVV10 single point with band energies (11 atoms, 64 k-points, bands at 1 k-point): 12 s on 4 vCPUs (AMD EPYC).", "BoltzTraP2, band interpolation and Boltzmann transport (11 atoms, 5 bands, 521 irreducible k-points): 10 s on 4 vCPUs (AMD EPYC).", "Together these used 26 vCPU-minutes."]}}